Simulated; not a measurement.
{"formula": "Ba3CoO5", "space_group": "I4/mcm", "property": "Bader charges", "method": {"name": "r²SCAN+U (U = 2.3 eV on Co), with Bader's analysis of the density", "program": "our DFT code", "known_error": "In our tests on over 100 crystals, our DFT code's and VASP's mean charges of an element differed by 0.01 e in the median, and by about 0.3 e at most, in perchlorates, where our DFT code's match a calculation with all the electrons."}, "notes": ["Sites are numbered by element in the order of the structure's list, and are given only where an element's atoms differ by 0.05 e or more.", "A Bader charge is not an oxidation state: in a salt it's usually smaller, and in an alloy it also counts how the atoms share the space.", "Our own script averages the atoms' charges, and gives any maximum of the density on a bond between two like atoms of a non-metal or metalloid to those atoms.", "The remaining notes are on the crystal's structure and ground state.", "In our tests on oxides, the gap in r²SCAN with a U missed measured ones by 0.5 eV on average, and was about as often too wide as too narrow.", "r²SCAN+U can choose the wrong magnetic order, or give one to a crystal that really has none."], "structure": {"cell": {"a": 7.282, "c": 11.655}, "sites": [["Ba", "4a", 0, 0, 0.25], ["Ba", "8h", 0.1763, 0.6763, 0], ["Co", "4b", 0, 0.5, 0.25], ["O", "4c", 0, 0, 0], ["O", "16l", 0.1382, 0.6382, 0.3434]], "relaxed_in": "r²SCAN+U (U = 2.3 eV on Co)", "starting_structure": "a calculated one from the Materials Project"}, "values": {"mean_charges_e": {"Ba": 1.56, "Co": 1.65, "O": -1.26}, "charges_of_unlike_sites_e": {"Ba1": 1.6, "Ba2": 1.54, "O1": -1.45, "O2": -1.22}, "mean_basin_volumes_Å3": {"Ba": 23.2, "Co": 8.8, "O": 15.3}}, "ground_state": {"method": "r²SCAN+U", "program": "our DFT code", "energy_above_hull_meV_per_atom": 0, "magnetic_order": "antiferromagnetic"}, "run_times": {"this_property": ["Our DFT code, r²SCAN+U single point with Bader charges (36 atoms, 64 k-points, spin-polarised): 38 s on 16 vCPUs (AMD EPYC)."]}}